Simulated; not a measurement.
{"formula": "HfTi3N4", "space_group": "Pm-3m", "property": "dilute substitutional solute", "of": {"solute": "Al"}, "method": {"name": "r²SCAN supercell, relaxed in a fixed cell and corrected for its strain", "program": "dft", "known_error": "In pure non-magnetic metals, plain r²SCAN missed 22 measured heats of solution by 0.13 eV on average and up to 0.5, 32 changes of volume by 0.6 Å³ and up to 3.8, with transition metals' the worst, and 18 bindings with a vacancy by 0.07 eV and up to 0.2, and all three heats at saturation were 0.3 to 0.7 eV too high; no compound was checked."}, "notes": ["One atom of Al took the place of one of Hf or Ti or N in a supercell of 72 atoms that repeats every 9.7 Å, and the atoms were relaxed in the fixed cell. Each of four unlike sites was calculated.", "No site between the atoms was calculated. Each relaxation kept its starting symmetry, so a lower form with less would have been missed. Zero-point motion and the entropy of vibrations are left out.", "An element's sites are numbered in the order in which the structure lists them.", "The values leave out spin–orbit coupling."], "caution": "Some of these results are doubtful; see the notes after them.", "structure": {"cell": {"a": 4.325}, "sites": [["Hf", "1a", 0, 0, 0], ["Ti", "3c", 0, 0.5, 0.5], ["N", "1b", 0.5, 0.5, 0.5], ["N", "3d", 0.5, 0, 0]], "relaxed_in": "r²SCAN", "starting_structure": "an ordered model of a disordered alloy, made by putting other elements into a structure from the Materials Project or the Crystallography Open Database and relaxing it with the learned potential PET-OMat"}, "values": {"replaces": "Hf", "heat_of_solution_from_its_element_eV": -0.68, "chemical_potential_of_the_replaced_atom_for_that_heat_from_its_element_eV": -2.08, "heat_of_solution_at_saturation_eV": 0.83, "change_of_volume_Å3_per_solute_atom": -7.7}, "ground_state": {"method": "r²SCAN", "program": "dft", "energy_above_hull_meV_per_atom": 37, "magnetic_order": "none"}, "notes_on_the_results": {"notes": ["Its heat of solution on Hf is −0.68 eV, counted from fcc Al (space group Fm-3m), so dissolving it gives off heat. That is for the growth of the host that favours the solute most, with a chemical potential, counted from the element at 0 K, of −2.08 eV for Hf, in equilibrium with solid TiN from the Materials Project and solid Hf₁₁N₁₂ from OQMD. It would be −0.44 eV on Ti, 4.59 eV on N1 and 6.61 eV on N2, in the growth that favours each. So those differences aren't site preferences. In a growth in which the host is poorest in Hf, the Al prefers the site of Hf to that of Ti by 0.24 eV. In a growth in which the host is poorest in Ti, the Al prefers the site of Hf to that of Ti by 0.24 eV. In a growth in which the host is poorest in N, the Al prefers the site of Hf to that of Ti by 0.24 eV. At saturation the heat on Hf is 0.83 eV, with chemical potentials, counted from the elements at 0 K, of −0.42 eV for Al and −0.99 eV for Hf, in equilibrium with solid TiN from the Materials Project and solid AlN from the Materials Project. The higher that is, the less dissolves. The host lies 37 meV per atom above its competing phases, which set the chemical potentials. Its own atoms' are on average that much higher, and one element's may be several times that, which would shift the heats.", "Relaxing moves the nearest atoms: 6 N by 0.11 Å inwards on average. By the cell's stress and the host's bulk modulus, each atom of Al would shrink the crystal by 7.7 Å³, or 77% of a mean atom's volume. For the fixed cell's strain, 0.05 eV has been taken off its energy there. For so large a misfit, larger cells changed the heats by up to 0.2 eV in our tests. No moment was put on the solute.", "The remaining notes are on the crystal's structure and ground state.", "Another structure of this formula, one from Alexandria in space group Cmmm, lies 6 meV per atom below the crystal."]}, "run_times": {"this_property": ["Choice of a supercell: 2 s on 16 vCPUs (AMD EPYC).", "r²SCAN single point, 11 runs: from 27 s (8 atoms, 1,944 k-points) to 3.6 min (72 atoms, 6×6×6 k-mesh) on 16 vCPUs (AMD EPYC), summing to 16 min.", "r²SCAN relaxation in a fixed cell, 8 runs (72 atoms, 3×3×3 k-mesh): from 19 s (4 steps) to 74 s (6 steps) on 16 vCPUs (AMD EPYC), summing to 5.1 min.", "Together these used 5.6 vCPU-hours.", "Its runs, timed or not, include those on the perfect crystal, but not any shared ones behind its elements' energies and its competing phases."]}}